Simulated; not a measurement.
{"material": "ZrSi on AlP(110)", "family": "semiconductors under one contact", "design": {"semiconductor": "AlP", "face": "(110)", "contact": "ZrSi"}, "name": "ZrSi on AlP(110)", "semiconductor": "AlP", "semiconductor_face": "(110)", "contact": "ZrSi", "contact_structure": "FeB type", "contact_space_group": "Pnma", "spin": "none, so any magnetic order is left out", "terminating_element": null, "segregated_element": null, "method": "Periodic cells of alternating semiconductor and contact, each with two interfaces and its own orientation of the contact, which takes the strain. The learned potential PET-MAD chose each cell's endings and arrangement. Our DFT code then relaxed all but the semiconductor's middle in r²SCAN (PAW, 480 eV). A barrier joins r²SCAN's Fermi level to the bulk's HSE06 band edges through the electrostatic potential in that middle, with spin–orbit coupling in the valence edge. It and the interface energy are means of the cell's two interfaces. The interface energy is against the bulk semiconductor and the strained contact, whose strain energy is the learned potential's, at the chemical potentials given, and against the pure element for any added atoms. A relaxation has settled once its forces are under 0.12 eV/Å and the next step promises under 0.03 eV, or once they are under 0.35 eV/Å and two steps have gained under 0.03 eV.", "check_against_measurements": {"summary": "The calculated electron barriers were compared with 84 published values, for cleanly laid metals and a few silicides on 16 semiconductors, and their difference between two semiconductors under one contact was 0.42 eV off (root mean square), or 0.38 eV without two partly finished cases. Diamond, SiC, GaN and ZnO were then set aside, as their barriers had been 0.6 to 1.2 eV off in separate checks of changing the contact, and on the other eleven it was 0.30 eV off, against 0.58 eV for predicting none, with barriers that were 0.16 eV too low on average, and nearly 0.4 eV on ZnS, ZnTe and CdTe. The difference between two contacts on one III–V crystal was worse than predicting none, and so was that between two nitrides or other such compounds on Si or Ge. On Ge, counting a later comparison, six of the seven contacts that were calculated under 0.35 eV measure 0.49 to 0.60. The ordered alloys, InAs, GaSb, AlSb, AlP, BP, BAs, BeTe, CdSe, the polar faces of CdS, compound contacts on any of these but Si and Ge, hole barriers, interface energies and the effect of changing the face are unchecked.", "properties": {"electron barrier": {"bar": "missed, with an error in a change of 0.42 eV, against a bar of 0.40 and 1.50 for predicting no change, once two partly finished cases are counted", "least_change_taken_as_resolved": "0.45 eV"}}, "failed": {"a barrier's change between two contacts on one III–V crystal": "an error in a change of 0.22 eV, against a bar of 0.40 and 0.17 for predicting no change", "a barrier's change between two nitrides or other such compounds on Si or Ge": "an error in a change of 0.36 eV, against a bar of 0.40 and 0.26 for predicting no change"}}, "notes": ["a negative interface energy may mean that the two crystals gain by reacting, or may come from a free chemical potential's being put in the middle of its range. The barrier is that of the arrangements found, and another search could give a different one", "every interface is clean and at 0 K; the search lets the outer 3 to 4 Å of each crystal mix, which for a reactive metal can take up most or all of the contact, as that may be only 11 Å thick", "the search is short and can miss the lowest arrangement, and the barriers have no image lowering or band bending", "the k-mesh is shifted to leave out the zone's centre, so states at a band's very edge aren't sampled; a negative barrier means that the Fermi level lies in the band, and its size is rough", "VASP supplied the band edges' small steps from the k-mesh to the true extrema, and the spin–orbit shift"], "caution": "Some of these results are doubtful; see the notes after them.", "electron_barrier_eV": 0.86, "hole_barrier_eV": 1.4, "hse06_band_gap_eV": 2.26, "interface_energy_J_per_m2": -0.0, "values_are": "means over the cells", "cells_without_a_result": 0, "barrier_standard_error_eV": 0.14, "barrier_standard_error_is": "from the 0.14 eV by which such a contact's cells usually scatter", "chemical_potentials_against_the_elements_eV": {"Al": -0.75, "P": -0.75, "Zr": -0.99, "Si": -0.99}, "cells": [{"contact_face": "(100)", "contact_strains_percent": [2.9, 2.0], "area_angstrom2": 42.3, "formula": "Al22P26Si12Zr16", "electron_barrier_eV": 0.86, "hole_barrier_eV": 1.4, "interface_energy_J_per_m2": -0.0, "k_mesh": [4, 4, 1], "largest_force_eV_per_angstrom": 0.06, "relaxation_settled": true, "thickest_mixed_layer_angstrom": 0.0, "contact_atoms": 28, "contact_atoms_over_3.6_angstrom_from_the_semiconductors": 16, "structure_from_the_learned_potential": {"lattice_angstrom": [[3.869, 5.472, 0.0], [-3.869, 5.472, 0.0], [1.924, 1.2, 35.756]], "species": ["Si", "Si", "Si", "Si", "Zr", "Zr", "Zr", "Zr", "P", "P", "P", "P", "Al", "Al", "Al", "Al", "P", "P", "Al", "P", "Al", "P", "Al", "P", "Al", "P", "Al", "P", "Al", "P", "Al", "P", "Al", "P", "Al", "P", "Al", "P", "Al", "P", "Al", "P", "Al", "P", "Al", "P", "P", "P", "Al", "Al", "Al", "Al", "P", "P", "P", "P", "Zr", "Zr", "Zr", "Zr", "Si", "Si", "Si", "Si", "Zr", "Zr", "Zr", "Zr", "Si", "Si", "Si", "Si", "Zr", "Zr", "Zr", "Zr"], "cartesian_positions_angstrom": [[0.002, 5.777, -14.703], [0.002, 0.305, -14.703], [-1.933, 7.186, -14.028], [1.936, 7.186, -14.028], [1.936, 4.369, -13.272], [-1.933, 4.369, -13.272], [0.004, 1.624, -12.051], [0.004, 7.096, -12.051], [0.001, 4.301, -11.523], [0.001, 9.772, -11.523], [1.942, 6.918, -9.83], [-1.927, 6.918, -9.83], [0.007, 5.475, -9.514], [0.007, 10.946, -9.514], [1.939, 8.201, -7.823], [-1.93, 8.201, -7.823], [0.005, 9.556, -7.664], [0.005, 4.084, -7.664], [-3.867, 5.494, -5.768], [-1.932, 6.857, -5.84], [0.002, 5.494, -5.768], [1.937, 6.857, -5.84], [1.935, 2.736, -3.869], [0.0, 9.576, -3.869], [1.935, 8.208, -3.869], [0.0, 4.104, -3.869], [-3.869, 5.472, -1.935], [-1.935, 6.84, -1.935], [0.0, 5.472, -1.935], [1.935, 6.84, -1.935], [1.935, 2.736, 0.0], [0.0, 9.576, 0.0], [-1.935, 2.736, 0.0], [0.0, 4.104, 0.0], [-3.869, 5.472, 1.935], [-1.935, 6.84, 1.935], [0.0, 5.472, 1.935], [1.935, 6.84, 1.935], [-1.935, 8.208, 3.869], [0.0, 9.576, 3.869], [-1.935, 2.736, 3.869], [0.0, 4.104, 3.869], [-3.872, 5.491, 5.771], [-1.937, 6.853, 5.839], [-0.003, 5.491, 5.771], [1.932, 6.853, 5.839], [-0.005, 4.077, 7.665], [-0.005, 9.549, 7.665], [1.929, 8.195, 7.822], [-1.94, 8.195, 7.822], [-0.004, 5.47, 9.514], [-0.004, 10.941, 9.514], [1.931, 6.907, 9.829], [-1.938, 6.907, 9.829], [-0.011, 4.28, 11.516], [-0.011, 9.752, 11.516], [-0.01, 1.579, 12.047], [-0.01, 7.051, 12.047], [1.924, 4.335, 13.261], [-1.945, 4.335, 13.261], [1.926, 6.982, 14.027], [-1.943, 6.982, 14.027], [-0.011, 2.925, 14.698], [-0.011, 8.397, 14.698], [-0.01, 5.652, 15.623], [-0.01, 11.124, 15.623], [1.925, 8.366, 16.649], [-1.944, 8.366, 16.649], [1.924, 5.69, 17.59], [-1.946, 5.69, 17.59], [-0.01, 9.686, 18.162], [-0.01, 4.214, 18.162], [-0.009, 7.007, 19.097], [-0.009, 1.535, 19.097], [-1.943, 4.25, 20.132], [1.926, 4.25, 20.132]]}, "structure_relaxed_in_r2scan": {"lattice_angstrom": [[3.869, 5.472, 0.0], [-3.869, 5.472, 0.0], [1.927, 1.2, 35.694]], "species": ["Si", "Si", "Si", "Si", "Zr", "Zr", "Zr", "Zr", "P", "P", "P", "P", "Al", "Al", "Al", "Al", "P", "P", "Al", "P", "Al", "P", "Al", "P", "Al", "P", "Al", "P", "Al", "P", "Al", "P", "Al", "P", "Al", "P", "Al", "P", "Al", "P", "Al", "P", "Al", "P", "Al", "P", "P", "P", "Al", "Al", "Al", "Al", "P", "P", "P", "P", "Zr", "Zr", "Zr", "Zr", "Si", "Si", "Si", "Si", "Zr", "Zr", "Zr", "Zr", "Si", "Si", "Si", "Si", "Zr", "Zr", "Zr", "Zr"], "cartesian_positions_angstrom": [[-0.002, 5.79, -14.716], [-0.002, 0.318, -14.716], [-1.937, 7.225, -13.993], [1.932, 7.225, -13.993], [1.932, 4.38, -13.266], [-1.937, 4.38, -13.266], [-0.002, 1.62, -12.013], [-0.002, 7.092, -12.013], [-0.002, 4.27, -11.531], [-0.002, 9.742, -11.531], [1.934, 6.916, -9.832], [-1.936, 6.916, -9.832], [-0.0, 5.464, -9.525], [-0.0, 10.936, -9.525], [1.934, 8.199, -7.832], [-1.936, 8.199, -7.831], [-0.001, 9.553, -7.667], [-0.001, 4.081, -7.667], [-3.869, 5.492, -5.777], [-1.935, 6.859, -5.84], [-0.0, 5.492, -5.777], [1.935, 6.859, -5.84], [1.935, 2.736, -3.869], [0.0, 9.576, -3.869], [1.935, 8.208, -3.869], [0.0, 4.104, -3.869], [-3.869, 5.472, -1.935], [-1.935, 6.84, -1.935], [0.0, 5.472, -1.935], [1.935, 6.84, -1.935], [1.935, 2.736, 0.0], [0.0, 9.576, 0.0], [-1.935, 2.736, 0.0], [0.0, 4.104, 0.0], [-3.869, 5.472, 1.935], [-1.935, 6.84, 1.935], [0.0, 5.472, 1.935], [1.935, 6.84, 1.935], [-1.935, 8.208, 3.869], [0.0, 9.576, 3.869], [-1.935, 2.736, 3.869], [0.0, 4.104, 3.869], [-3.872, 5.487, 5.779], [-1.937, 6.854, 5.838], [-0.002, 5.487, 5.779], [1.932, 6.854, 5.838], [-0.005, 4.067, 7.664], [-0.005, 9.539, 7.664], [1.93, 8.185, 7.835], [-1.939, 8.185, 7.835], [-0.006, 5.446, 9.523], [-0.006, 10.918, 9.523], [1.928, 6.894, 9.835], [-1.941, 6.894, 9.835], [-0.009, 4.278, 11.54], [-0.009, 9.75, 11.54], [-0.008, 1.593, 12.015], [-0.008, 7.065, 12.015], [1.926, 4.335, 13.278], [-1.944, 4.335, 13.278], [1.926, 6.964, 14.0], [-1.944, 6.964, 14.0], [-0.009, 2.93, 14.723], [-0.009, 8.402, 14.723], [-0.009, 5.649, 15.593], [-0.009, 11.121, 15.593], [1.926, 8.369, 16.676], [-1.944, 8.369, 16.676], [1.925, 5.704, 17.543], [-1.944, 5.704, 17.543], [-0.009, 9.688, 18.161], [-0.009, 4.216, 18.161], [-0.009, 7.02, 19.024], [-0.009, 1.548, 19.024], [-1.944, 4.272, 20.118], [1.925, 4.272, 20.118]]}}], "notes_on_the_results": {"notes": ["in cell 1 the two interfaces together are rich in the semiconductor's anions, as the search could choose among a face's endings and add atoms; a real contact with fewer to draw on could have another barrier", "the chemical potentials given are in the middle of the range that the two crystals allow; the search could add or remove atoms at those, as if from a reservoir, and the interface energy includes what that gained; had the two crystals been their only source, with pure elements left over, the same cells would give about 1.3 J/m², or less if those elements reacted in turn"]}, "run_times": ["structure search with the learned potential PET-MAD, 3 runs (76 to 128 atoms): 346 to 712 s each on 16 vCPUs (AMD EPYC, Intel Xeon).", "r²SCAN relaxation in our DFT code (76 atoms): 50 s on 16 vCPUs (AMD EPYC).", "r²SCAN single point in our DFT code (76 atoms): 96 s on 16 vCPUs (Intel Xeon)."]}